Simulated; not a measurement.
{"material": "amorphous Ni₇₆Si₁₂W₁₂", "nominal_atomic_percent": {"Ni": 76.0, "Si": 12.0, "W": 12.0}, "how_its_cells_were_made": "The learned potential PET-MAD-S 1.6 cooled 6 melts of about 100 atoms (starting temperature 2100 to 2400 K) at 23 to 210 K/ps, with its pressure corrected to DFT's, to 45% of their starting temperature, and then to 300 K in a few ps. VASP, in r²SCAN at one k-point, with collinear spin from a ferromagnetic start, then relaxed each glass's atoms and volume at 0 K. So fast a quench leaves more disorder than a real glass has, and the composition may really crystallise or unmix.", "cell": "Number 5 of 6. One cell's values scatter about the glass's.", "atoms_in_the_cell": {"Ni": 76, "Si": 12, "W": 12}, "structure": {"method": "A learned potential's quench, relaxed in r²SCAN by VASP.", "cubic_cell_side_angstrom": 10.433, "positions_angstrom": {"Ni": [[1.77, 2.29, 6.1], [10.31, 5.89, 5.4], [3.83, 3.5, 5.65], [9.67, 4.07, 3.44], [9.44, 9.39, 8.24], [5.66, 0.28, 7.59], [3.56, 9.69, 8.16], [4.4, 2.31, 8.26], [5.0, 6.83, 0.44], [0.78, 5.56, 8.05], [7.55, 3.6, 6.86], [8.96, 3.08, 0.87], [1.64, 0.28, 4.85], [10.17, 0.11, 1.01], [2.94, 6.82, 1.84], [2.07, 0.37, 2.4], [10.09, 1.89, 4.73], [2.81, 3.24, 9.99], [3.17, 4.71, 7.86], [9.86, 8.13, 2.28], [8.96, 1.09, 9.67], [6.08, 9.51, 2.93], [2.6, 7.23, 7.68], [1.54, 8.9, 1.04], [0.49, 2.2, 2.28], [4.54, 0.99, 1.99], [3.17, 2.03, 3.95], [9.33, 6.09, 9.64], [3.9, 4.67, 1.25], [7.48, 7.59, 8.49], [5.37, 4.25, 7.31], [1.27, 3.31, 8.21], [6.39, 4.73, 0.76], [0.67, 2.04, 10.2], [4.91, 3.44, 3.01], [4.23, 6.16, 6.01], [8.09, 5.21, 5.19], [8.33, 7.6, 6.07], [3.9, 10.16, 3.87], [1.61, 4.47, 2.01], [0.49, 4.45, 10.35], [6.47, 7.04, 4.58], [7.09, 5.04, 8.9], [7.3, 4.77, 3.01], [7.88, 0.79, 4.96], [3.69, 0.84, 6.26], [8.15, 8.95, 4.09], [3.14, 8.18, 9.9], [9.0, 5.54, 1.51], [0.9, 6.28, 3.31], [7.28, 10.02, 9.13], [1.86, 4.78, 5.97], [8.04, 1.26, 7.35], [6.45, 8.84, 0.59], [0.08, 7.55, 6.98], [4.28, 7.69, 3.84], [5.33, 5.97, 2.68], [6.13, 1.47, 3.59], [10.4, 8.14, 4.67], [8.86, 5.66, 7.39], [4.83, 6.5, 8.44], [1.05, 10.18, 9.4], [8.95, 8.45, 0.02], [5.8, 10.01, 5.23], [0.64, 6.58, 0.92], [9.67, 10.02, 5.87], [5.83, 4.55, 4.94], [5.02, 2.6, 0.45], [8.53, 1.5, 2.7], [5.67, 8.19, 6.81], [5.03, 0.26, 9.96], [2.04, 7.06, 5.39], [7.32, 7.41, 2.31], [2.83, 0.67, 0.2], [6.88, 0.88, 0.89], [3.59, 8.85, 5.82]], "Si": [[7.38, 6.69, 0.18], [4.85, 4.41, 9.51], [6.6, 6.09, 6.77], [2.83, 2.54, 1.72], [6.87, 2.87, 1.85], [2.44, 1.29, 8.37], [8.15, 9.7, 1.85], [7.53, 9.56, 6.73], [7.87, 3.01, 4.5], [5.36, 8.58, 9.09], [8.92, 6.55, 3.64], [1.34, 3.49, 4.13]], "W": [[10.0, 3.71, 6.31], [6.74, 2.3, 9.14], [10.23, 10.28, 3.39], [1.48, 9.5, 6.93], [5.8, 2.08, 5.97], [4.11, 9.09, 1.53], [3.33, 5.27, 3.85], [0.66, 7.81, 9.3], [0.01, 1.25, 7.63], [2.05, 8.54, 3.48], [9.2, 3.51, 8.85], [2.57, 5.8, 9.94]]}}, "density": {"method": "The volume that VASP's r²SCAN gave after the learned potential's quench.", "known_error": "Against 31 measured amorphous metals it was 3% high on average, and its root-mean-square error in a change was 9%.", "g_per_cm3": 10.2}}